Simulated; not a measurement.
{"molecule": "InFBr2", "what": "The cross section and rate for the ionisation of dibromofluoroindium by electrons, with its polarisability, in the gas", "formula": "Br2FIn", "about": "Each species is calculated as one molecule in vacuum, in its lowest form found. Molecules are chosen to fill series, and some have never been made.", "series": ["The ions of MFBr2, in the gas", "The ions of InBr2X, in the gas", "The ions of InFX2, in the gas", "The ions of InF₃₋ₙBrₙ, in the gas", "The ions of InFBrₙ, in the gas"], "method": {"structure": "The lowest form found of the neutral, a singlet, from starts that the learned potential OrbMol-v2 proposed. It was relaxed in ωB97X-D3(BJ), in PySCF.", "cross_section": "The binary-encounter-Bethe (BEB) model of Kim and Rudd (Phys. Rev. A 50, 3954), a formula with no fitted constant, on the binding and kinetic energies of Hartree–Fock orbitals from PySCF 2.15.1. Those are in def2-TZVP. The level with the largest share (66%) of the orbital that ωB97X-D3(BJ)'s ion lacks is moved to ωB97M-V's vertical ionisation energy, as is any that lies above that, and the others keep Hartree–Fock's energies, which are often too deep. The rates depend strongly on those levels, so they're rougher than the peak. It's the total over all the ions that a collision gives, but leaves out excitation followed by autoionisation. Orbitals of like energies are listed together. Atoms beyond Ne have that basis uncontracted, and SBKJC core potentials, after Huo and Kim (Chem. Phys. Lett. 319, 576). Ionisation from those cores is left out.", "on_G₀W₀'s_levels": "The same sum, on ωB97X-D3(BJ)'s orbitals in that basis, with their binding energies from PySCF's G₀W₀ (density-fitted, by analytic continuation), and with no level moved. Each estimates a band of the photoelectron spectrum, without spin–orbit coupling, though beyond about 20 eV a real band often breaks up into satellites. Levels that DFT puts deeper than 40 eV only keep DFT's energies, and are marked so. A level's make-up is Löwdin's, in the free atoms' orbitals.", "dipole_and_polarisability": "ωB97M-V without its VV10 term, in PySCF, with all electrons in x2c-TZVPPall and diffuse functions. The polarisability is the electronic part alone, from the dipole in small static fields."}, "checks_against_measurements": ["On 13 measured peak cross sections of main-group molecules (etchants, CO2 and halides of Si, Ga, Ge and Sn), BEB on Hartree–Fock's levels is off by a mean of 1.54 Å² (20.6%), and it misses the limits that were set beforehand (20% in values, 50% in their differences, and 85% of those with the right sign). Its mean signed error is -9.8%, and its largest is 3.71 Å². Its differences between related molecules are 38% off, and 10 of the 11 that are clearly not zero have the right sign. On those 13, BEB on G₀W₀'s levels is off by 22.7%, and misses the limits too. On 7 more (alcohols, oxides of nitrogen and C2H2), which are too few to judge, the two are off by 12.5% and 20.6%, or 16.1% and 19.5% with a rough value for SiMe4.", "The rates, and the cross sections away from the peak, aren't checked.", "On 240 measured photoelectron bands up to 20 eV, of 50 small closed-shell molecules with no metal (matched in order), G₀W₀ is off by a mean of 0.24 eV (1.6%) and at most 1.0 eV, which passes the limit of 3% that was set beforehand. On 58 measured first bands of closed shells, many with heavy atoms, G₀W₀ is off by a mean of 0.15 eV (1.3%) and at most 0.5 eV, which passes the limit of 3% that was set beforehand. Radicals' aren't checked.", "On 16 measured polarisabilities (of hydrides, halides, three metallocenes and OsO4), ωB97M-V is off by a mean of 0.31 Å³ (3.6%), which passes the limit of 6% that was set beforehand, as do its trends. It had no case like this one, so this counts as unchecked."], "vertical_ionisation_energy_eV": {"ωB97M-V": 11.16, "PBE0-D3(BJ)": 10.83, "r²SCAN-D4": 10.66, "B2GP-PLYP-D3(BJ)": 11.17, "CCSD(T)": 11.22}, "Hartree–Fock_orbitals_[binding_eV,kinetic_eV,electrons]": [[11.8, 19.3, 2, "moved to the ionisation energy"], [12.0, 18.6, 2], [12.1, 20.8, 2], [12.3, 17.7, 2], [12.9, 23.1, 2], [14.4, 30.6, 2], [16.3, 80.9, 4], [17.3, 66.6, 2], [27.9, 33.1, 4], [30.2, 122.6, 6], [30.7, 102.6, 4], [41.2, 103.9, 2], [99.7, 89.6, 6], [146.9, 59.6, 2], [714.0, 1013.4, 2]], "BEB_cross_section_Å²": {"12 eV": 0.114, "15 eV": 1.65, "20 eV": 4.4, "30 eV": 7.86, "50 eV": 10.8, "70 eV": 11.5, "100 eV": 11.2, "200 eV": 9.1, "500 eV": 5.52, "1000 eV": 3.41}, "its_peak": {"eV": 75, "Å²": 11.5}, "BEB_rate_coefficient_for_Maxwellian_electrons_m³_per_s": {"kT = 2 eV": {"value": 2.1e-16, "with_the_methods'_highest_and_lowest_ionisation_energies": [2.1e-16, 2.4e-16]}, "kT = 3 eV": {"value": 2.1e-15, "with_the_methods'_highest_and_lowest_ionisation_energies": [2.1e-15, 2.2e-15]}, "kT = 5 eV": {"value": 1.5e-14, "with_the_methods'_highest_and_lowest_ionisation_energies": [1.5e-14, 1.6e-14]}, "kT = 10 eV": {"value": 7.9e-14, "with_the_methods'_highest_and_lowest_ionisation_energies": [7.9e-14, 8.1e-14]}}, "on_G₀W₀'s_levels": {"G₀W₀_levels_[binding_eV,kinetic_eV,electrons,make-up]": [[11.4, 19.4, 4, "99% Br 4p"], [11.5, 23.7, 2, "91% Br 4p"], [11.8, 19.5, 2, "89% Br 4p"], [12.3, 33.6, 2, "77% Br 4p"], [13.5, 48.3, 2, "45% Br 4p, 41% F 2p"], [14.0, 80.6, 2, "94% F 2p"], [14.1, 71.6, 2, "81% F 2p"], [15.7, 47.8, 2, "42% F 2p, 25% In 5s"], [24.3, 57.7, 4, "55% Br 4s, 36% In 4d"], [26.5, 77.3, 4, "62% In 4d, 32% Br 4s"], [26.5, 120.6, 6, "97% In 4d"], [35.1, 104.6, 2, "89% F 2s"], [87.2, 89.8, 6, "100% In 4p", "DFT's"], [130.3, 60.4, 2, "100% In 4s", "DFT's"], [672.6, 1012.9, 2, "100% F 1s", "DFT's"]], "BEB_cross_section_Å²": {"12 eV": 0.244, "15 eV": 2.03, "20 eV": 5.02, "30 eV": 8.78, "50 eV": 12.0, "70 eV": 12.7, "100 eV": 12.4, "200 eV": 10.1, "500 eV": 6.12, "1000 eV": 3.77}, "its_peak": {"eV": 75, "Å²": 12.7}, "BEB_rate_coefficient_for_Maxwellian_electrons_m³_per_s": {"kT = 2 eV": 2.6e-16, "kT = 3 eV": 2.5e-15, "kT = 5 eV": 1.7e-14, "kT = 10 eV": 8.9e-14}, "agreement": "Its first level, at 11.30 eV, is within 1% of ωB97M-V's vertical ionisation energy without its spin–orbit shift. Its peak is 10% above that on Hartree–Fock's levels, and its rate at kT = 3 eV is 20% above theirs."}, "in_ωB97M-V": {"dipole_moment_D": 1.43, "mean_polarisability_Å³": 11.5}, "atoms_in_ωB97X-D3(BJ)_Å": "In 0.000 0.000 0.000; F -0.447 -0.094 -1.877; Br 1.753 1.526 0.628; Br -1.241 -1.420 1.497", "run_times": ["ωB97X-D3(BJ) relaxations of a neutral species, with its vibrations, and its single points in four functionals and with spin–orbit coupling, and its ions at that structure, its Hartree–Fock orbitals and its dipole in small fields, in PySCF (4 atoms): 443 s on 4 vCPUs (AMD EPYC).", "ωB97X-D3(BJ) single points of a neutral and its cation, with the neutral's Hartree–Fock orbitals and G0W0 levels, in PySCF (4 atoms): 106 s on 4 vCPUs (AMD EPYC)."]}